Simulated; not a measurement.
{"formula": "PbSe2", "space_group": "I4/mcm", "property": "lattice thermal conductivity", "of": {"temperature_K": 300}, "method": {"name": "harmonic phonons by finite displacements in r²SCAN+rVV10", "program": "Our DFT code for the forces and phonopy 4.13 for the interpolation, with our own scripts for the force constants and sums", "known_error": "In our tests of r²SCAN, 11 of 136 crystals with a measured structure had an imaginary mode, and in 7 crystals whose lowest mode was at 20i to 73i cm⁻¹, VASP's lay within 9 cm⁻¹ of it."}, "notes": ["The electrons are smeared by 0.15 eV, which weakens any anomaly that comes from the Fermi surface.", "In a metal an imaginary mode can depend on the functional: in our test on a compound without moments, one of about 70i cm⁻¹ in r²SCAN was a real 75 in PBEsol.", "The k-points can move a metal's low modes far: in our tests a denser mesh raised one by half in one metal, and made a large imaginary one real in another.", "The vibrations are calculated without spin–orbit coupling, which can shift them with such heavy atoms."], "caution": "The crystal's structure or ground state is in some doubt; see the notes after the results.", "structure": {"cell": {"a": 6.445, "c": 7.728}, "sites": [["Pb", "4a", 0, 0, 0.25], ["Se", "8h", 0.1303, 0.6303, 0]], "relaxed_in": "r²SCAN+rVV10", "starting_structure": "a calculated one from the Materials Project"}, "values": {"conductivity_W_per_m_K": null}, "ground_state": {"method": "r²SCAN+rVV10", "program": "our DFT code", "energy_above_hull_meV_per_atom": 30, "magnetic_order": "none"}, "notes_on_the_results": {"notes": ["No conductivity was calculated, since the Boltzmann equation needs every phonon to be real.", "There are imaginary modes at 1 of the 4 wavevectors that were calculated. The lowest calculated mode is 20i cm⁻¹ at Γ. It has 85% of its kinetic energy on Se and 15% on Pb, and moves the atoms mostly perpendicular to c. Se moves furthest. So the crystal, as calculated, would probably distort at 0 K, unless zero-point motion prevents it. Heat can make such a structure stable, which harmonic phonons can't show.", "The remaining notes are on the crystal's structure and ground state.", "The ground state's bands, in r²SCAN+rVV10, touch or overlap only slightly, and that functional can close a real gap."]}, "run_times": {"this_property": ["Our DFT code, r²SCAN+rVV10 single point (6 atoms, 576 k-points): 11 s on 4 vCPUs (AMD EPYC).", "Our DFT code, r²SCAN+rVV10 single point, 22 runs: from 19 s (6 atoms, 576 k-points) to 82 s (12 atoms, 700 k-points) on 16 vCPUs, summing to 15 min.", "phonopy, phonon spectrum and thermal properties from given force constants (6 atoms): 1 s on 4 vCPUs (AMD EPYC).", "phonopy, phonon density of states from given force constants (6 atoms): 1 s on 4 vCPUs (AMD EPYC).", "Together these used 3.9 vCPU-hours."]}}